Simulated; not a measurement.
{"formula": "Sc3CoAg2", "space_group": "Cmmm", "property": "altermagnetism and spin splitting", "method": {"name": "r²SCAN", "program": "dft", "known_error": "Its classing of a given order agreed with a second analysis for all 137 antiferromagnets in our tests, so it is as sure as the calculated order and structure."}, "notes": ["The remaining notes are on the crystal's structure and ground state.", "r²SCAN puts the magnetic metals Cr, Fe and Co too low in energy beside many of their compounds, so one that has been made can seem unstable, most of all where that element is among its competing phases.", "r²SCAN can give a metal moments that are too large, or that the real one lacks, and can choose the wrong order."], "values": {"is_altermagnet": false, "largest_spin_moment_within_a_sphere_μB": 1.53}, "structure": {"cell": {"a": 4.673, "b": 13.994, "c": 6.807}, "sites": [["Sc", "4k", 0, 0, 0.2364], ["Sc", "8n", 0, 0.3273, 0.2297], ["Co", "4i", 0, 0.1654, 0], ["Ag", "2b", 0.5, 0, 0], ["Ag", "2c", 0.5, 0, 0.5], ["Ag", "4j", 0, 0.164, 0.5]], "relaxed_in": "r²SCAN", "starting_structure": "a calculated one from the Alexandria database"}, "ground_state": {"method": "r²SCAN", "program": "dft", "energy_above_hull_meV_per_atom": 29, "magnetic_order": "antiferromagnetic"}, "notes_on_the_results": {"notes": ["In the calculated order, spins are parallel out to 3.33 Å, and opposed in all of the Co–Co pairs at 4.63 Å and in none at 4.67 Å. The real crystal's pattern can be another.", "It isn't an altermagnet, since a translation takes one spin's atoms to the other's, which makes the two spins' bands the same at every k-point. None of the orders that were searched is one."]}}